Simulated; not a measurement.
{"formula": "AgCu2Se2", "space_group": "P-3m1", "property": "Bader charges", "method": {"name": "r²SCAN+rVV10, with Bader's analysis of the density", "program": "our DFT code", "known_error": "In our tests on over 100 crystals, our DFT code's and VASP's mean charges of an element differed by 0.01 e in the median, and by about 0.3 e at most, in perchlorates, where our DFT code's match a calculation with all the electrons."}, "notes": ["A Bader charge is not an oxidation state: in a salt it's usually smaller, and in an alloy it also counts how the atoms share the space.", "Our own script averages the atoms' charges, and gives any maximum of the density on a bond between two like atoms of a non-metal or metalloid to those atoms.", "Electrons between the atoms, as in an electride, count as an atom's unless the density has a maximum there."], "caution": "The crystal's structure or ground state is in some doubt; see the notes after the results.", "structure": {"cell": {"a": 3.941, "c": 7.26}, "sites": [["Ag", "1a", 0, 0, 0], ["Cu", "2d", "1/3", "2/3", 0.2115], ["Se", "2d", "1/3", "2/3", 0.7179]], "relaxed_in": "r²SCAN+rVV10", "starting_structure": "a calculated one from the Alexandria database"}, "values": {"mean_charges_e": {"Ag": 0.25, "Cu": 0.39, "Se": -0.51}, "mean_basin_volumes_Å3": {"Ag": 17.5, "Cu": 13.2, "Se": 26.9}}, "ground_state": {"method": "r²SCAN+rVV10", "program": "our DFT code", "energy_above_hull_meV_per_atom": 102, "magnetic_order": "none"}, "notes_on_the_results": {"notes": ["The remaining notes are on the crystal's structure and ground state.", "The crystal's relaxation began in space group C2/m with 5 atoms in the primitive cell, and ended within 0.03 Å of the higher symmetry of space group P-3m1.", "Started from a learned potential's guess instead, DFT relaxes the crystal into another form, with space group P-3m1 and 17.94 Å³ per atom, which is 70 meV per atom lower, and which the energy above the hull doesn't count."]}, "run_times": {"this_property": ["Our DFT code, r²SCAN+rVV10 single point with Bader charges (5 atoms, 960 k-points): 12 s on 16 vCPUs (AMD EPYC)."]}}